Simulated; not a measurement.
{"title": "an adsorbed MoF₅ taking F from the terrace, and leaving as MoF₆, on Mo(110) with 4 F on the cell's terrace", "sort": "a metal adatom's uptake of a ligand, and its desorption", "process": "chemical etching, by neutral molecules or atoms in a vacuum, with no ions, light or solvent", "equation": "*MoF₅ + *F → MoF₆(g)", "notation": "A star marks an atom or group that is bound to the metal, and (g) one molecule in the gas. The adatom is written with every ligand that touches it, whether or not that also touches the terrace.", "surface": "Mo(110), with one Mo adatom as *MoF₅, and 4 further F on the terrace in each cell (3.6 per nm²). A learned potential relaxed 240 arrangements, and DFT 3 of the lowest that have just those ligands on the adatom, a further F near it and a whole terrace. The lowest that kept those ligands and the terrace in DFT began the search for paths. But the energies count from a form that r²SCAN+rVV10 puts about 0.24 eV lower. It came from a later check, which compared the minima that DFT had already met with any new ones that a learned potential proposed and DFT relaxed, with the further F at any distance. Another may be lower still.", "series": [{"series": "A metal's adatom takes a ligand from the terrace and desorbs (the element that it takes: F; the atoms of that element that it already has: 5; its other ligands, which are O atoms: 0; the atoms of that element on the cell's terrace: 4)", "what_changes": "the metal and its face", "here": "Mo on Mo(110)"}, {"series": "A metal's adatom takes a ligand from the terrace and desorbs (the metal and its face: Mo on Mo(110); the element that it takes: F; its other ligands, which are O atoms: 0; the atoms of that element on the cell's terrace: 4)", "what_changes": "the atoms of that element that it already has", "here": 5}, {"series": "A metal's adatom takes a ligand from the terrace and desorbs (the metal and its face: Mo on Mo(110); the element that it takes: F; the atoms of that element that it already has: 5; its other ligands, which are O atoms: 0)", "what_changes": "the atoms of that element on the cell's terrace", "here": 4}], "method": {"slab": "The slab was cut from the bulk crystal, with 4 atomic layers. The lowest 2 are held at the bulk's places. For this record DFT relaxed all but the 32 held atoms of the slab's 74 (Mo₆₅F₉), in a periodic cell of 10.89 by 10.89 Å at 109° (1.12 nm²) that is 22.5 Å high.", "dft": "Plane-wave PAW DFT, with a cutoff of 570 eV (around which the plane waves fade out), a 3×3 mesh of k-points centred on Γ, Gaussian smearing of 0.2 eV and a dipole correction. Each gas is one molecule in a box, at the same cutoff. Structures were converged on r²SCAN+rVV10's own forces, to 0.03 eV/Å unless a doubt says otherwise, by our optimiser, in which a learned potential only chooses the next point. Each energy is then a single point with a search for lower electronic states, magnetic ones included. The values in rev-vdW-DF2 and RPBE are such single points on r²SCAN+rVV10's structures, and not those methods' own minima or saddles. RPBE has no dispersion term, so can put a state that dispersion binds, as it does a large adsorbed molecule, far too high. The values on a finer k-mesh are single points on the same structures.", "search": "Paths were searched with the potential PET-MAD (PET-MAD-S 1.6, learned from r²SCAN without spin), with D3(BJ) added. From 2 choices of reacting atoms it relaxed 240 poses with the bonds half made, tried to climb from 0 of them to saddles, and drove the bonds from 30 other starts, and found 24 paths, repeats included. The choices were of these sorts: with F pulled along the terrace; with F pulled off the terrace. 2 of the lowest paths were then tried in DFT. A path, or another reaction altogether, may exist. Beside those counts, a second search from 20 new starts, with another learned potential, offered DFT one further path.", "zero_point_terms": "They are harmonic, from the vibrations of 9 atoms at and around the reacting bonds, with all the others held.", "warnings": "The optimiser's points go through the program's interface for dynamics, which can warn of a trajectory's energy whenever the search jumps to an unrelated structure. A real change of electronic state at a given structure shows against its single point, and is then listed as a doubt."}, "known_errors": ["This sort of step hasn't been checked against measurements. In a related check of 14 measured bonds of H, O, Cl and I atoms to metals, r²SCAN+rVV10 overbound by a mean 12% (28% in the four with a halogen), where RPBE erred by 5%.", "In 25 such steps whose site and path were searched again, from other seeds and harder, the barrier moved by a mean 0.09 eV (16%). It fell by 0.1 to 0.2 eV in four, and rose by 0.1 to 0.5 eV in six. ", "Energies are electronic ones, extrapolated to no smearing, with no zero-point, thermal or entropy terms and no spin–orbit coupling. They hold for this slab and coverage, and the slab's size wasn't varied for this case.", "The adatom stands for one that a step edge, an ion or earlier etching has supplied, and the cost of making it isn't included. Real metals often etch through a thicker reacted layer, or as dimers and trimers, which weren't calculated."], "reacting_bonds": {"mechanism_searched": "The adatom binds one more F, which may also stay bound to the terrace. The path ends at the adsorbed MoF₆, if that has a minimum, and the desorption is then given only as an energy.", "bonds_to_form": ["Mo65–F71"], "bonds_free_to_break_or_stay": ["Mo57–F71"]}, "outcome": "No path for this step was found, so the barrier is unknown. The search ended thus: “The search hadn't ended after 470 DFT calculations.” The product is the lowest that a separate search with the potential found, relaxed by DFT.", "values": [{"quantity": "barrier", "definition": "No path was found.", "eV": null}, {"quantity": "reaction energy", "definition": "The energy of the products apart less that of the surface before the step. It's negative where the step releases energy. The surface after is the lowest of 3 relaxed forms.", "eV": {"r²SCAN+rVV10": 5.61, "rev-vdW-DF2": 4.72, "RPBE": 3.26, "r²SCAN+rVV10 on a finer k-mesh": 5.61}, "agreement": "The slab's 2 methods with dispersion agree on the sign, and span 0.89 eV, or 16% of r²SCAN+rVV10's value. RPBE, without dispersion, has the same sign as r²SCAN+rVV10.", "zero_point_term_to_add_eV": {"r²SCAN+rVV10": 0.04}}, {"quantity": "reaction energy to the lowest adsorbed product found", "definition": "The energy of the lowest adsorbed product found, less that of the surface before the step. It came from a later check, which compared the minima that DFT had already met with any new ones that a learned potential proposed and DFT relaxed. No path to it is given. In it the adatom is on 3 terrace atoms, and has F at 1.90 Å (clear of the terrace), F at 1.99 Å (on 1 terrace atom), F at 2.02 Å (on 1 terrace atom), F at 2.03 Å (on 1 terrace atom), F at 2.18 Å (on 2 terrace atoms) and F at 2.30 Å (on 1 terrace atom).", "eV": {"r²SCAN+rVV10": 1.33, "rev-vdW-DF2": 1.2, "RPBE": 1.41, "r²SCAN+rVV10 on a finer k-mesh": 1.33}, "agreement": "The slab's 2 methods with dispersion agree on the sign, and span 0.13 eV, or 10% of r²SCAN+rVV10's value. RPBE, without dispersion, has the same sign as r²SCAN+rVV10."}, {"quantity": "desorption energy from the lowest adsorbed product found", "definition": "The energy of the products apart less that of this adsorbed product. No barrier to it was searched for.", "eV": {"r²SCAN+rVV10": 4.29, "rev-vdW-DF2": 3.52, "RPBE": 1.85, "r²SCAN+rVV10 on a finer k-mesh": 4.28}, "agreement": "The slab's 2 methods with dispersion agree on the sign, and span 0.77 eV, or 18% of r²SCAN+rVV10's value. RPBE, without dispersion, has the same sign as r²SCAN+rVV10."}], "notes": ["In the surface after the step the other adsorbed F atoms are in the lowest arrangement that was relaxed for this record, so the energies to the gas include their rearranging."], "states": {"about": "All of these are r²SCAN+rVV10's, unless a key names another method. An atom's number is its place in the cell, and a bonded neighbour is any atom within about 1.3 times the sum of the covalent radii, which at a saddle can be a mere contact. Energies count from the surface before the step, with any arriving gas far away. Atoms' moments are Hirshfeld's. Where a molecule has no bound empty level, its LUMO is a state of its box. A d band's centre is taken from 10 eV below the Fermi level to 5 eV above. The dipole is the whole cell's, and is positive where its positive end is on top.", "in_order": [{"state": "the surface before the step", "is": "a minimum", "energy_eV": 0.0, "lengths_Å": {"Mo65–F71": 4.81, "Mo57–F71": 2.25}, "bonded_neighbours_Å": {"Mo57": "F71 2.25, 10 Mo at 2.59 to 3.16", "Mo65": "F66 1.89, F68 2.04, F67 2.04, F70 2.06, F69 2.07, Mo49 2.65, Mo64 2.65, Mo52 2.92, Mo61 2.96", "F71": "Mo60 2.11, Mo57 2.25, Mo56 2.36"}, "bader_charges_e": {"Mo57": 0.21, "Mo65": 1.8, "F71": -0.73}, "moments_muB": {"cell": 1.08, "Mo57": 0.0, "Mo65": 1.05, "F71": 0.0}, "work_function_eV": 5.82, "d_band_centres_from_the_fermi_level_eV": {"Mo57": -0.46, "Mo65": 0.05}, "dipole_e_Å": -0.63}, {"state": "the surface after the step", "is": "a minimum", "bonded_neighbours_Å": {"Mo57": "F74 2.12, 10 Mo at 2.55 to 3.17"}, "bader_charges_e": {"Mo57": 0.21}, "work_function_eV": 4.74, "dipole_e_Å": 0.06}, {"state": "the leaving gas", "is": "a molecule of MoF₆", "lengths_Å": {"Mo65–F71": 1.83}, "bonded_neighbours_Å": {"Mo65": "F69 1.83, F70 1.83, F66 1.83, F68 1.83, F71 1.83, F67 1.83", "F71": "Mo65 1.83"}, "bader_charges_e": {"Mo65": 3.25, "F71": -0.54}, "homo_lumo_gap_eV": {"r²SCAN+rVV10": 4.87}}]}, "structures": {"about": "Positions in Å of the reacting groups and the atoms that hold them, with the vacuum along +z. The minima and saddles are r²SCAN+rVV10's. The slab is periodic in its plane, so two bonded atoms may be printed a cell apart.", "the surface before the step": "Mo49 3.67 5.19 12.64; Mo52 4.45 2.65 12.69; Mo56 7.14 2.67 12.63; Mo57 -1.78 5.14 12.61; Mo60 -0.87 2.49 12.58; Mo61 0.96 5.13 12.70; Mo64 1.77 2.50 12.63; Mo65 2.72 3.84 14.71; F66 2.73 3.81 16.61; F67 3.89 5.51 14.73; F68 1.55 2.17 14.71; F69 4.42 2.67 14.79; F70 1.01 4.99 14.80; F71 -2.03 3.44 14.06", "the surface after the step": "Mo49 3.59 5.18 12.58; Mo52 -6.42 2.60 12.63; Mo56 -3.54 2.49 12.60; Mo57 -1.72 5.07 12.60; Mo60 -0.99 2.63 12.62; Mo61 0.88 5.17 12.57; Mo64 1.89 2.54 12.61"}, "run_times": ["search for an adatom's site with the learned potential PET-MAD and D3(BJ), 2 runs (74 atoms): 810 to 970 s each on 16 vCPUs (AMD EPYC).", "r²SCAN+rVV10 relaxation, with the learned potential PET-MAD choosing the steps, 3 runs (74 atoms): 234 to 320 s each on 16 vCPUs (AMD EPYC, Intel Xeon).", "r²SCAN+rVV10 single point, with a search for lower electronic states, 6 runs (67 to 74 atoms): 544 to 1,243 s each on 16 vCPUs (AMD EPYC, Intel Xeon).", "r²SCAN+rVV10 relaxation, with the learned potential PET-MAD choosing the steps, 11 runs (67 to 74 atoms): 285 to 3,626 s each on 32 vCPUs (AMD EPYC, AMD EPYC 9755, Intel Xeon).", "r²SCAN+rVV10 single point, with a search for lower electronic states, 10 runs (67 to 74 atoms): 375 to 1,901 s each on 32 vCPUs (AMD EPYC, AMD EPYC 9755, Intel Xeon, Intel Xeon 6975P-C).", "r²SCAN+rVV10 relaxations of a molecule in the DFT code, from several shapes and spins (7 atoms): 48 s on 8 vCPUs (AMD EPYC).", "starts for a second search with the learned potential PET-MAD and D3(BJ), 3 runs (74 atoms): 270 to 474 s each on 8 vCPUs (AMD EPYC, Intel Xeon).", "searches for saddles and their ends with a learned potential, and not DFT, 3 runs (74 atoms): 74 to 137 s each on one shared H100.", "single points on a second search's paths with the learned potential PET-MAD and D3(BJ), 3 runs (74 atoms): 46 to 94 s each on 4 vCPUs (AMD EPYC, Intel Xeon).", "search for the step's paths with the learned potential PET-MAD and D3(BJ), 3 runs (74 atoms): 1,523 to 2,173 s each on 16 vCPUs (AMD EPYC).", "r²SCAN+rVV10 search for saddles and their ends in the DFT code, with the learned potential PET-MAD choosing the steps, 2 runs (74 atoms): 54,042 to 54,112 s each on 32 vCPUs (Intel Xeon, Intel Xeon 6975P-C).", "search for the lowest product with the learned potential PET-MAD and D3(BJ) (74 atoms): 124 s on 16 vCPUs (AMD EPYC).", "relaxations with the learned potential PET-MAD and D3(BJ) (67 atoms): 397 s on 8 vCPUs (AMD EPYC).", "a run of the DFT code that needed more memory, 3 runs (67 atoms): 447 to 1,197 s each on 16 vCPUs (AMD EPYC, Intel Xeon).", "r²SCAN+rVV10 relaxation of a molecule in the DFT code, with the learned potential PET-MAD choosing the steps, 2 runs (7 atoms): 35 to 38 s each on 8 vCPUs (AMD EPYC, Intel Xeon).", "r²SCAN+rVV10 single point of a molecule in the DFT code, with a search for lower electronic states, 3 runs (7 atoms): 49 to 77 s each on 8 vCPUs (AMD EPYC, Intel Xeon).", "rev-vdW-DF2 single point of a molecule in the DFT code, with a search for lower electronic states (7 atoms): 79 s on 8 vCPUs (Intel Xeon).", "RPBE single point of a molecule in the DFT code, with a search for lower electronic states (7 atoms): 21 s on 8 vCPUs (Intel Xeon).", "rev-vdW-DF2 single point, with a search for lower electronic states (74 atoms): 223 s on 32 vCPUs (Intel Xeon 6975P-C).", "RPBE single point, with a search for lower electronic states (74 atoms): 287 s on 32 vCPUs (AMD EPYC 9755).", "r²SCAN+rVV10 single point, with a search for lower electronic states (74 atoms): 482 s on 60 vCPUs (AMD EPYC).", "rev-vdW-DF2 single point, with a search for lower electronic states, 2 runs (67 to 74 atoms): 469 to 548 s each on 16 vCPUs (Intel Xeon, Intel Xeon 6975P-C).", "RPBE single point, with a search for lower electronic states, 2 runs (67 to 74 atoms): 262 to 742 s each on 16 vCPUs (AMD EPYC, AMD EPYC 9755).", "r²SCAN+rVV10 force constants by finite differences in the DFT code (67 atoms): 337 s on 16 vCPUs (AMD EPYC).", "r²SCAN+rVV10 force constants by finite differences in the DFT code (7 atoms): 363 s on 8 vCPUs (Intel Xeon).", "r²SCAN+rVV10 force constants by finite differences in the DFT code (74 atoms): 3,448 s on 32 vCPUs (Intel Xeon 6975P-C)."]}